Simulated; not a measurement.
{"formula": "Fe2As2O7·2H2O", "space_group": "P2_1/c", "property": "orbital make-up of the electronic states", "method": {"name": "r²SCAN+U (U = 2.5 eV on Fe), with Löwdin's projections of the states", "program": "our DFT code", "known_error": "In our tests on eleven compounds of Cr to Ni, VASP's U, which acts on other orbitals than our DFT code's, gave the d states 1 to 9 points more of the valence edge, in one made the lowest empty state another band's, and moved the d states' centre up by up to 0.4 eV and the anion's p down by up to 0.6 in the five where those were compared, while another choice of orbitals often changes a share by 10 to 60% of itself."}, "notes": ["Our DFT code projects the states on free atoms' orbitals, made orthogonal by Löwdin's method, and our own script averages over energy, so counts and shares are approximate.", "A shell's centre is the mean energy of the middle 80% of its filled states, over all its element's atoms, and its marks are the means around their 10% and 90% points. Its count includes its share of the bonds, so a formally empty shell has one too.", "What a shell has below the lowest energy that is counted, as in the 2s bands of N, O and F, is left out, so its count can be short.", "Energies are from the valence-band top, and states are counted down to −12 eV, or −17 for As 4s. A shell may have gaps between its marks, so its centre is a mean and needn't be a level. Weight in a distant band can pull a mark far out, and the centre too.", "The U lowers the filled states of the shell that it acts on and raises the empty ones, so these figures depend on its size.", "The shares of the highest filled and the lowest empty state are means over any states that are degenerate with them. Those within 0.3 eV can differ, since a flatter band nearby can outweigh that state.", "The remaining notes are on the crystal's structure and ground state.", "In our tests on oxides, the gap in r²SCAN with a U missed measured ones by 0.5 eV on average, and was about as often too wide as too narrow.", "r²SCAN+U can choose the wrong magnetic order, or give one to a crystal that really has none."], "caution": "Some of these results are doubtful; see the notes after them.", "structure": {"cell": {"a": 6.665, "b": 14.438, "c": 9.544, "beta": 127.51}, "sites": [["Fe", "4e", 0.1777, 0.1135, 0.416], ["Fe", "4e", 0.3029, 0.7462, 0.8508], ["H", "4e", 0.0339, 0.5519, 0.703], ["H", "4e", 0.1374, 0.0278, 0.7415], ["H", "4e", 0.3775, 0.6046, 0.5396], ["H", "4e", 0.444, 0.1769, 0.8185], ["As", "4e", 0.1331, 0.185, 0.0672], ["As", "4e", 0.3847, 0.5814, 0.1473], ["O", "4e", 0.0276, 0.4996, 0.2654], ["O", "4e", 0.0419, 0.2003, 0.1957], ["O", "4e", 0.0996, 0.6564, 0.6411], ["O", "4e", 0.1872, 0.6499, 0.1538], ["O", "4e", 0.3007, 0.0292, 0.6253], ["O", "4e", 0.318, 0.0834, 0.1425], ["O", "4e", 0.3301, 0.2288, 0.6019], ["O", "4e", 0.4464, 0.6254, 0.0143], ["O", "4e", 0.4875, 0.6558, 0.5623]], "relaxed_in": "r²SCAN+U (U = 2.5 eV on Fe)", "starting_structure": "a measured one from the Crystallography Open Database"}, "values": {"filled_shells": {"Fe 3d": {"electrons_per_atom": 6.2, "centre_eV": -3.3, "lower_mark_eV": -6.1, "upper_mark_eV": -0.3}, "H 1s": {"electrons_per_atom": 0.3, "centre_eV": -8.77, "lower_mark_eV": -9.4, "upper_mark_eV": -5.8}, "As 4s": {"electrons_per_atom": 0.5, "centre_eV": -10.67, "lower_mark_eV": -11.5, "upper_mark_eV": -8.0}, "As 4p": {"electrons_per_atom": 1.2, "centre_eV": -6.78, "lower_mark_eV": -8.6, "upper_mark_eV": -4.1}, "O 2p": {"electrons_per_atom": 5.0, "centre_eV": -4.81, "lower_mark_eV": -8.5, "upper_mark_eV": -2.6}}, "shares_within_0.3_eV_of_the_valence_band_top_percent": {"Fe 3d": 93, "O 2p": 5, "the rest": 1}, "shares_within_0.3_eV_of_the_conduction_band_bottom_percent": {"As 4s": 25, "O 2p": 19, "H 1s": 8, "Fe 3d": 1, "the rest": 47}, "shares_of_the_highest_filled_state_percent": {"Fe 3d": 94, "O 2p": 5, "the rest": 1}, "shares_of_the_lowest_empty_state_percent": {"As 4s": 24, "O 2p": 16, "H 1s": 8, "Fe 3d": 1, "the rest": 51}}, "ground_state": {"method": "r²SCAN+U", "program": "our DFT code", "energy_above_hull_meV_per_atom": 13, "magnetic_order": "antiferromagnetic"}, "notes_on_the_results": {"notes": ["The rest of the states lies in shells that aren't named, such as most elements' outer s, or in no orbital, as between the atoms. At the conduction-band bottom it is so large that the named shells are a poor description. Most metals' empty p shells aren't projected on, so their neighbours' counts and shares take in part of that weight.", "The remaining notes are on the crystal's structure and ground state.", "The electrons with a U may settle in several states, and this is the lowest that a search found in this cell."]}, "run_times": {"this_property": ["Our DFT code, r²SCAN+U single point with density of states (136 atoms, 3×3×3 k-mesh, 144-point k-mesh for the density of states, spin-polarised): 23 min on 16 vCPUs (AMD EPYC)."]}}